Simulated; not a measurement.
{"formula": "NaTiSi2O6", "space_group": "P-1", "property": "magnetic ground state among collinear orders", "method": {"name": "r²SCAN+U (U = 1.4 eV on Ti)", "program": "dft", "known_error": "On oxides and halides with a U in our tests, it told rightly whether a magnet has a net moment or is an antiferromagnet in 158 of 184, missed measured ordered moments by 0.3 μB on average, and gave an order to 10 of 11 that really have none. Its competing phases and elements may have used one too. Put on one zero, their energies agreed within 0.13 meV per atom in nine of ten, but about one magnetic run in fifty ended in another state."}, "notes": ["The moments are spins alone, and a site's is that within a sphere whose radius is about 0.4 of its atom's shortest bond.", "A U can give moments to a compound with one d electron that really has none, as it does the metal SrVO₃, and VO₂, whose ions really pair.", "With a U, an order of the d orbitals can distort a crystal far more than it really does."], "caution": "Some of these results are doubtful; see the notes after them.", "structure": {"cell": {"a": 5.322, "b": 6.534, "c": 6.663, "alpha": 84.91, "beta": 77.48, "gamma": 77.77}, "sites": [["Na", "2i", 0.243, 0.1974, 0.2981], ["Ti", "2i", 0.255, 0.599, 0.9033], ["Si", "2i", 0.2419, 0.1219, 0.7941], ["Si", "2i", 0.2569, 0.7004, 0.3839], ["O", "2i", 0.0161, 0.1408, 0.657], ["O", "2i", 0.1505, 0.3048, 0.9605], ["O", "2i", 0.1909, 0.6086, 0.6141], ["O", "2i", 0.3022, 0.8866, 0.8898], ["O", "2i", 0.3546, 0.5355, 0.2002], ["O", "2i", 0.481, 0.8455, 0.3598]], "relaxed_in": "r²SCAN+U (U = 1.4 eV on Ti)", "starting_structure": "a measured one from the Crystallography Open Database"}, "values": {"magnetic_order": "antiferromagnetic", "kind_of_order_is_decided_in_this_method": true, "net_moment_μB_per_formula_unit": 0.0, "site_moments_μB": {"Ti": [0.69, -0.69]}, "list_of_orders": [{"order": "spins opposed in all of the Ti–Ti pairs at 3.18 Å and all at 5.52 Å", "energy_meV_per_magnetic_atom": -0.6}, {"order": "the ground state's order (spins opposed in half of the Ti–Ti pairs at 3.18 Å and half at 5.52 Å)", "energy_meV_per_magnetic_atom": -0.6}, {"order": "spins opposed in half of the Ti–Ti pairs at 3.18 Å and all at 5.52 Å", "energy_meV_per_magnetic_atom": -0.4}, {"order": "spins opposed in all of the Ti–Ti pairs at 3.18 Å and half at 5.52 Å", "energy_meV_per_magnetic_atom": -0.4}, {"order": "parallel spins", "energy_meV_per_magnetic_atom": 0}]}, "measured": ["Measurements find no magnetic order, by magnetic susceptibility (with the spins paired in singlets; quoted by Konstantinović et al., arXiv:cond-mat/0210191, 2002)."], "ground_state": {"method": "r²SCAN+U", "program": "dft", "energy_above_hull_meV_per_atom": 0}, "notes_on_the_results": {"notes": ["By their coarse meshes of k-points, the list's energies can be several meV off.", "The crystal's relaxation began in space group C2/c with 20 atoms in the primitive cell, and didn't keep that symmetry.", "Spins are opposed in all of the Ti–Ti pairs at 3.14 Å and in none at 3.22 Å. The spins form alternating (102) layers, 3.0 Å apart.", "This is the lowest state found from 11 collinear starts. The list's distances and energies, per Ti, are from rougher runs with fewer k-points, on the structure relaxed from parallel spins. With the two compared states relaxed and with the full k-points, this state lies 6.3 meV per Ti below parallel spins. The order that is lowest in the list ends 0.4 meV per Ti above this one. The list leaves out further states, from −0.4 up.", "The electrons with a U may settle in several states, and this is the lowest that a search found in this cell. The orbitals with a U have less symmetry than the starting structure, and the atoms were free to follow."]}}